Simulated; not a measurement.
{"formula": "AgGa2AsSe2", "space_group": "I-4m2", "property": "electronic permittivity and Born charges", "method": {"name": "HSE06 perturbation theory, with the ions held, on the structure from r²SCAN+rVV10", "program": "dft", "known_error": "In our tests of HSE06 on 19 crystals without moments, the electronic permittivity was typically 2% from the measured one, and at worst 35% too low."}, "notes": ["The indices and the reflectance, at normal incidence, hold well below the gap and above the vibrations, and the polarisability is by Clausius and Mossotti's relation. A single permittivity is a mean over directions, and the single index and the reflectance follow from the mean electronic permittivity. The principal indices are listed lowest first, and the birefringence is their spread.", "Tensors have x along a and y in the plane of a and b, and a Born tensor is that of the atom at its site's listed position, with a row for each direction of the field.", "The structure's stability wasn't tested in HSE06.", "The remaining notes are on the crystal's structure and ground state.", "r²SCAN+rVV10 puts Cu's and Ag's filled d levels too high, so such a compound's gap is typically 0.6 to 1.1 eV too narrow, and can close."], "caution": "Some of these results are doubtful; see the notes after them.", "values": {"electronic_permittivity": 8.1, "refractive_index": 2.85, "principal_refractive_indices": [2.823, 2.859, 2.859], "birefringence": 0.036, "reflectance_below_the_gap": 0.23, "electronic_polarisability_Å3_per_formula_unit": 24.0, "electronic_permittivity_tensor": [[8.17, 0, 0], [0, 8.17, 0], [0, 0, 7.97]], "born_charges_e": [{"site": "Ag", "mean": 1.26, "tensor": [[1.09, 0, 0], [0, 1.09, 0], [0, 0, 1.61]]}, {"site": "Ga", "mean": 2.33, "tensor": [[2.65, 0, 0], [0, 2.43, 0], [0, 0, 1.91]]}, {"site": "As", "mean": -1.9, "tensor": [[-2.02, 0, 0], [0, -2.02, 0], [0, 0, -1.65]]}, {"site": "Se", "mean": -2.01, "tensor": [[-1.4, 0, 0], [0, -2.74, 0], [0, 0, -1.88]]}]}, "structure": {"cell": {"a": 3.963, "c": 18.236}, "sites": [["Ag", "2a", 0, 0, 0], ["Ga", "4e", 0, 0, 0.3273], ["As", "2c", 0, 0.5, 0.25], ["Se", "4f", 0, 0.5, 0.5946]], "relaxed_in": "r²SCAN+rVV10", "starting_structure": "a calculated one, made by putting other elements into a structure from the Materials Project or the Crystallography Open Database and relaxing it with the learned potential PET-OMat"}, "ground_state": {"method": "r²SCAN+rVV10", "program": "dft", "energy_above_hull_meV_per_atom": 24, "magnetic_order": "none"}, "notes_on_the_results": {"notes": ["Where the gap without exact exchange is narrow or closed, as it is here, HSE06's electronic permittivity can be far off."]}, "run_times": {"this_property": ["HSE06 single point (6 atoms, 64 k-points): 18 s on 16 vCPUs (AMD EPYC).", "HSE06 DFPT permittivity and Born charges with their ground state (6 atoms, 64 k-points): 15 min on 16 vCPUs (AMD EPYC).", "HSE06 DFPT permittivity and Born charges with their ground state (6 atoms, 243 k-points, 3,200-point k-mesh for the field's response in a reduced basis, 6,760-point k-mesh for the sum of the electric susceptibility, 18-point k-mesh for the exact exchange in that response): 12 min on 32 vCPUs (AMD EPYC).", "Together these used 10 vCPU-hours."]}}